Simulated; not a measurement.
{"formula": "Rb3K3MgBr8", "space_group": "R-3m", "property": "orbital make-up of the electronic states", "method": {"name": "r²SCAN+rVV10, with Löwdin's projections of the states", "program": "our DFT code", "known_error": "In our tests on 61 crystals, our DFT code and VASP agreed within 0.05 eV on a centre and 1 point on a share nine times in ten, but another choice of orbitals often changes a share by 10 to 60% of itself, and typically moves a centre by 0.1 eV, or by 0.3 for an early metal's d and 0.7 for a metal's p."}, "notes": ["Our DFT code projects the states on free atoms' orbitals, made orthogonal by Löwdin's method, and our own script averages over energy, so counts and shares are approximate.", "A shell's centre is the mean energy of the middle 80% of its filled states, over all its element's atoms, and its marks are the means around their 10% and 90% points. Its count includes its share of the bonds, so a formally empty shell has one too.", "Energies are from the valence-band top, and states are counted down to −17 eV. A shell may have gaps between its marks, so its centre is a mean and needn't be a level. Weight in a distant band can pull a mark far out, and the centre too.", "The shares of the highest filled and the lowest empty state are means over any states that are degenerate with them. Those within 0.3 eV can differ, since a flatter band nearby can outweigh that state.", "These states are calculated without spin–orbit coupling, which would split Br 4p and Rb 4p.", "The remaining notes are on the crystal's structure and ground state.", "The gap of a halide in r²SCAN+rVV10 is typically 25 to 35% too narrow, by our tests."], "caution": "Some of these results are doubtful; see the notes after them.", "structure": {"cell": {"a": 9.425, "c": 22.335}, "sites": [["Rb", "9d", 0.5, 0, 0.5], ["K", "9e", 0.5, 0, 0], ["Mg", "3b", 0, 0, 0.5], ["Br", "6c", 0, 0, 0.2547], ["Br", "18h", 0.1359, 0.8641, 0.5715]], "relaxed_in": "r²SCAN+rVV10", "starting_structure": "a calculated one from the Alexandria database"}, "values": {"filled_shells": {"Rb 4p": {"electrons_per_atom": 6.0, "centre_eV": -8.84, "lower_mark_eV": -8.9, "upper_mark_eV": -8.8}, "K 3p": {"electrons_per_atom": 6.0, "centre_eV": -11.55, "lower_mark_eV": -11.7, "upper_mark_eV": -11.5}, "Br 4p": {"electrons_per_atom": 5.8, "centre_eV": -0.65, "lower_mark_eV": -1.5, "upper_mark_eV": -0.1}}, "shares_within_0.3_eV_of_the_valence_band_top_percent": {"Br 4p": 98, "the rest": 2}, "shares_within_0.3_eV_of_the_conduction_band_bottom_percent": {"Br 4p": 3, "the rest": 97}, "shares_of_the_highest_filled_state_percent": {"Br 4p": 99, "the rest": 1}, "shares_of_the_lowest_empty_state_percent": {"Br 4p": 1, "the rest": 99}}, "ground_state": {"method": "r²SCAN+rVV10", "program": "our DFT code", "energy_above_hull_meV_per_atom": 33, "magnetic_order": "none"}, "notes_on_the_results": {"notes": ["The highest energy at which Rb 4p holds most of the states is −8.75 eV, and the next band begins 6.30 eV above that. The highest energy at which K 3p holds most of the states is −11.40 eV, and the next band begins 2.45 eV above that.", "The rest of the states lies in shells that aren't named, such as most elements' outer s, or in no orbital, as between the atoms. At the conduction-band bottom it is so large that the named shells are a poor description. Most metals' empty p shells aren't projected on, so their neighbours' counts and shares take in part of that weight."]}, "run_times": {"this_property": ["Our DFT code, r²SCAN+rVV10 single point with density of states (15 atoms, 4×4×4 k-mesh, 8×8×8 k-mesh for the density of states): 32 s on 16 vCPUs (Intel Xeon)."]}}